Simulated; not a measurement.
{"formula": "Cs2CdCr4O14·2H2O", "space_group": "P-1", "property": "electric field gradients and quadrupole couplings", "method": {"name": "r²SCAN", "program": "dft", "known_error": "In our tests on 74 crystals, 83 quadrupole couplings of various elements lay typically 10% from the measured ones, and within 25% four times in five, though small ones can be far off."}, "notes": ["The gradients are for atoms at rest. Vzz is the tensor's principal value of largest size. A coupling is the size of eQVzz/h, for the isotope's tabulated quadrupole moment Q (Stone, IAEA, INDC(NDS)-0833, 2021). A site's number counts its element's sites in the structure's order.", "Our tests had no ²H. Where water or a CH₃, NH₃ or NH₄ group turns, a measured coupling is an average, and can be far smaller.", "The remaining notes are on the crystal's structure and ground state.", "In a chromate or an alkali metal's vanadate, the gap in r²SCAN can be too wide, as four were by 15 to 23% in our tests."], "caution": "Some of these results are doubtful; see the notes after them.", "values": {"sites": {"Cs": {"Vzz_1e21_V_per_m2": -3.86, "asymmetry": 0.88, "isotope": "133Cs", "quadrupole_coupling_size_MHz": 0.32, "highest_NQR_line_MHz": 0.063}, "Cd": {"Vzz_1e21_V_per_m2": -4.27, "asymmetry": 0.99}, "Cr1": {"Vzz_1e21_V_per_m2": 3.01, "asymmetry": 0.33, "isotope": "53Cr", "quadrupole_coupling_size_MHz": 10.9, "highest_NQR_line_MHz": 5.56}, "Cr2": {"Vzz_1e21_V_per_m2": 3.26, "asymmetry": 0.15, "isotope": "53Cr", "quadrupole_coupling_size_MHz": 11.8, "highest_NQR_line_MHz": 5.94}, "O1": {"Vzz_1e21_V_per_m2": -4.0, "asymmetry": 0.83, "Vzz_axis": "at 89° to its shortest bond (to Cr)", "isotope": "17O", "quadrupole_coupling_size_MHz": 2.47, "highest_NQR_line_MHz": 0.673}, "O2": {"Vzz_1e21_V_per_m2": -4.54, "asymmetry": 1.0, "isotope": "17O", "quadrupole_coupling_size_MHz": 2.81, "highest_NQR_line_MHz": 0.743}, "O3": {"Vzz_1e21_V_per_m2": -4.31, "asymmetry": 0.57, "Vzz_axis": "at 87° to its shortest bond (to Cr)", "isotope": "17O", "quadrupole_coupling_size_MHz": 2.67, "highest_NQR_line_MHz": 0.757}, "O4": {"Vzz_1e21_V_per_m2": -12.6, "asymmetry": 0.77, "Vzz_axis": "at 84° to the line to its nearest atom, an H", "isotope": "17O", "quadrupole_coupling_size_MHz": 7.82, "highest_NQR_line_MHz": 2.15}, "O5": {"Vzz_1e21_V_per_m2": -4.84, "asymmetry": 0.6, "Vzz_axis": "at 84° to its shortest bond (to Cr)", "isotope": "17O", "quadrupole_coupling_size_MHz": 2.99, "highest_NQR_line_MHz": 0.847}, "O6": {"Vzz_1e21_V_per_m2": -3.77, "asymmetry": 0.74, "Vzz_axis": "at 88° to its shortest bond (to Cr)", "isotope": "17O", "quadrupole_coupling_size_MHz": 2.34, "highest_NQR_line_MHz": 0.644}, "O7": {"Vzz_1e21_V_per_m2": -4.62, "asymmetry": 0.53, "Vzz_axis": "at 89° to its shortest bond (to Cr)", "isotope": "17O", "quadrupole_coupling_size_MHz": 2.86, "highest_NQR_line_MHz": 0.817}, "O8": {"Vzz_1e21_V_per_m2": 5.85, "asymmetry": 0.68, "Vzz_axis": "at 26° to its shortest bond (to Cr)", "isotope": "17O", "quadrupole_coupling_size_MHz": 3.62, "highest_NQR_line_MHz": 1.01}, "H1": {"Vzz_1e21_V_per_m2": 3.37, "asymmetry": 0.13, "isotope": "2H", "quadrupole_coupling_size_MHz": 0.233, "highest_NQR_line_MHz": 0.182}, "H2": {"Vzz_1e21_V_per_m2": 3.45, "asymmetry": 0.11, "isotope": "2H", "quadrupole_coupling_size_MHz": 0.238, "highest_NQR_line_MHz": 0.186}}}, "structure": {"cell": {"a": 7.542, "b": 7.968, "c": 8.042, "alpha": 90.99, "beta": 117.77, "gamma": 97.03}, "sites": [["Cs", "2i", 0.2647, 0.6679, 0.7422], ["Cd", "1a", 0, 0, 0], ["Cr", "2i", 0.262, 0.1724, 0.4944], ["Cr", "2i", 0.2894, 0.6496, 0.2436], ["O", "2i", 0.111, 0.5731, 0.2856], ["O", "2i", 0.1036, 0.1596, 0.2698], ["O", "2i", 0.1709, 0.267, 0.6101], ["O", "2i", 0.2257, 0.1879, 0.9572], ["O", "2i", 0.2344, 0.8151, 0.1246], ["O", "2i", 0.3026, 0.9897, 0.5651], ["O", "2i", 0.3356, 0.51, 0.1261], ["O", "2i", 0.5067, 0.7072, 0.4637], ["H", "2i", 0.1924, 0.2082, 0.8264], ["H", "2i", 0.2414, 0.3004, 0.0181]], "relaxed_in": "r²SCAN", "starting_structure": "a calculated one from the Materials Project"}, "ground_state": {"method": "r²SCAN", "program": "dft", "energy_above_hull_meV_per_atom": 0, "magnetic_order": "none"}, "notes_on_the_results": {"notes": ["By Löwdin's projections, O4's p orbital along the axis of Vzz holds 1.91 electrons, and the two across it 1.59 each on average; O5's p orbital along the axis of Vzz holds 1.67 electrons, and the two across it 1.54 each on average; O8's p orbital along the axis of Vzz holds 1.52 electrons, and the two across it 1.66 each on average. These counts move charge from anions to cations, so they compare only between sites with like neighbours, and to about 0.03 electron. In our tests such counts followed large changes of a gradient, but not always those of about 10%.", "Where the asymmetry is near 1, Vzz's sign and axis say little."]}, "run_times": {"this_property": ["r²SCAN single point with electric field gradients (27 atoms, 120 k-points): 19 s on 16 vCPUs (AMD EPYC).", "r²SCAN single point (27 atoms, 120 k-points): 30 s on 16 vCPUs (AMD EPYC).", "Together these used 13 vCPU-minutes."]}}